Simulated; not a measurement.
{"material": "NbRh₃ on diamond(001)", "family": "contacts to diamond", "design": {"semiconductor": "diamond", "face": "(001)", "contact": "NbRh3", "termination": null}, "name": "NbRh₃ on diamond(001)", "semiconductor": "diamond", "semiconductor_face": "(001)", "contact": "NbRh3", "contact_structure": "relaxed from COD 1539040", "contact_space_group": "Pm-3m", "spin": "none, so any magnetic order is left out", "terminating_element": null, "segregated_element": null, "method": "Periodic cells of alternating semiconductor and contact, each with two interfaces and its own orientation of the contact, which takes the strain. The learned potential PET-MAD chose each cell's endings and arrangement. Our DFT code then relaxed all but the semiconductor's middle in r²SCAN (PAW, 480 eV). A barrier joins r²SCAN's Fermi level to the bulk's HSE06 band edges through the electrostatic potential in that middle, with spin–orbit coupling in the valence edge. It and the interface energy are means of the cell's two interfaces. The interface energy is against the bulk semiconductor and the strained contact, whose strain energy is the learned potential's, at the chemical potentials given, which are in the middle of any range that is left free, and against the pure element for any added atoms. That with no reservoir has each cell at the potentials that favour it least, of those that the two crystals allow. A relaxation has settled once its forces are under 0.12 eV/Å and the next step promises under 0.03 eV, or once they are under 0.35 eV/Å and two steps have gained under 0.03 eV.", "check_against_measurements": {"summary": "This method failed its comparison with measurements on such contacts. Against published hole barriers of 38 contacts on bare or terminated diamond, it was 0.62 eV off (root mean square), and 0.31 eV too high on average. The difference between two contacts or terminations was 0.66 eV off, which ties with the 0.67 eV of predicting none. Compounds and interface energies are unchecked. That comparison came before terminated faces were made to keep their order, and a rerun of most of those cases was no better. The calculated gap is 5.30 eV, against a measured 5.47 (as quoted by Baumann and Nemanich, Journal of Applied Physics 83, 2072, 1998). So these values are this method's, and aren't known to be a real contact's.", "properties": {}}, "notes": ["every interface is clean and at 0 K; the search lets the outer 3 to 4 Å of each crystal mix, which for a reactive metal can take up most or all of the contact, as that may be only 11 Å thick", "the search is short and can miss the lowest arrangement, and the barriers have no image lowering or band bending", "the k-mesh is shifted to leave out the zone's centre, so states at a band's very edge aren't sampled; a negative barrier means that the Fermi level lies in the band, and its size is rough", "VASP supplied the band edges' small steps from the k-mesh to the true extrema, and the spin–orbit shift"], "electron_barrier_eV": 4.22, "hole_barrier_eV": 1.07, "hse06_band_gap_eV": 5.3, "interface_energy_J_per_m2": 4.29, "interface_energy_with_no_reservoir_J_per_m2": 4.7, "values_are": "means over the cells", "cells_without_a_result": 0, "barrier_standard_error_eV": 0.22, "barrier_standard_error_is": "from these cells' scatter", "chemical_potentials_against_the_elements_eV": {"C": 0.0, "Nb": -1.15, "Rh": -0.38}, "cells": [{"contact_face": "(100)", "contact_strains_percent": [3.0, 3.0], "area_angstrom2": 31.7, "formula": "C100Nb8Rh20", "electron_barrier_eV": 4.44, "hole_barrier_eV": 0.85, "interface_energy_J_per_m2": 4.25, "k_mesh": [6, 6, 1], "largest_force_eV_per_angstrom": 0.321, "relaxation_settled": true, "thickest_mixed_layer_angstrom": 0.0, "contact_atoms": 28, "contact_atoms_over_3.6_angstrom_from_the_semiconductors": 18, "structure_from_the_learned_potential": {"lattice_angstrom": [[2.518, 5.035, 0.0], [-5.035, 2.518, 0.0], [0.011, -1.246, 31.749]], "species": ["Rh", "Rh", "Rh", "Rh", "Nb", "Nb", "Rh", "Rh", "C", "C", "C", "C", "C", "C", "C", "C", "C", "C", "C", "C", "C", "C", "C", "C", "C", "C", "C", "C", "C", "C", "C", "C", "C", "C", "C", "C", "C", "C", "C", "C", "C", "C", "C", "C", "C", "C", "C", "C", "C", "C", "C", "C", "C", "C", "C", "C", "C", "C", "C", "C", "C", "C", "C", "C", "C", "C", "C", "C", "C", "C", "C", "C", "C", "C", "C", "C", "C", "C", "C", "C", "C", "C", "C", "C", "C", "C", "C", "C", "C", "C", "C", "C", "C", "C", "C", "C", "C", "C", "C", "C", "C", "C", "C", "C", "C", "C", "C", "C", "Rh", "Rh", "Nb", "Nb", "Rh", "Rh", "Rh", "Rh", "Nb", "Nb", "Rh", "Rh", "Rh", "Rh", "Rh", "Rh", "Nb", "Nb", "Rh", "Rh"], "cartesian_positions_angstrom": [[-2.521, 2.519, -11.752], [-1.263, 5.036, -11.746], [1.256, 3.778, -11.586], [-0.004, 1.261, -11.576], [0.646, 5.703, -9.888], [-3.177, 4.369, -9.89], [-0.889, 3.345, -9.645], [-1.634, 6.731, -9.644], [-1.258, 5.038, -8.154], [-1.26, 2.143, -7.937], [-3.77, 2.896, -7.934], [1.279, 5.469, -7.912], [-3.789, 4.606, -7.911], [-0.014, 5.09, -7.19], [-2.496, 4.98, -7.186], [-2.516, 2.517, -7.111], [0.005, 2.422, -7.11], [-0.001, 0.098, -7.11], [-2.527, 6.302, -6.3], [0.011, 3.768, -6.297], [-0.06, 6.302, -6.212], [-2.456, 3.766, -6.214], [0.003, 1.257, -6.129], [1.26, 3.776, -5.382], [-1.28, 6.293, -5.346], [-1.237, 3.774, -5.35], [-3.756, 3.769, -5.311], [-1.275, 1.261, -5.314], [1.248, 5.034, -4.453], [-3.766, 5.035, -4.455], [-1.257, 5.031, -4.455], [-1.256, 2.518, -4.442], [-3.778, 2.515, -4.438], [0.0, 5.036, -3.561], [-2.518, 2.518, -3.561], [-2.518, 5.036, -3.561], [0.0, 0.0, -3.561], [0.0, 2.518, -3.561], [0.0, 6.294, -2.67], [-2.518, 3.777, -2.67], [-2.518, 6.294, -2.67], [0.0, 1.259, -2.67], [0.0, 3.777, -2.67], [1.259, 3.777, -1.78], [-1.259, 1.259, -1.78], [-1.259, 3.777, -1.78], [-1.259, 6.294, -1.78], [-3.777, 3.777, -1.78], [1.259, 5.036, -0.89], [-1.259, 2.518, -0.89], [-1.259, 5.036, -0.89], [-3.777, 2.518, -0.89], [1.259, 2.518, -0.89], [-2.518, 5.036, 0.0], [0.0, 0.0, 0.0], [0.0, 2.518, 0.0], [0.0, 5.036, 0.0], [-2.518, 2.518, 0.0], [-2.518, 6.294, 0.89], [0.0, 1.259, 0.89], [0.0, 3.777, 0.89], [-2.518, 1.259, 0.89], [-2.518, 3.777, 0.89], [-1.259, 3.777, 1.78], [-1.259, 6.294, 1.78], [-3.777, 3.777, 1.78], [1.259, 3.777, 1.78], [-1.259, 1.259, 1.78], [-1.259, 5.036, 2.67], [-3.777, 2.518, 2.67], [1.259, 2.518, 2.67], [1.259, 5.036, 2.67], [-1.259, 2.518, 2.67], [0.0, 2.518, 3.561], [0.0, 5.036, 3.561], [-2.518, 2.518, 3.561], [-2.518, 5.036, 3.561], [0.0, 0.0, 3.561], [0.008, 1.259, 4.446], [0.004, 6.292, 4.442], [-0.002, 3.773, 4.446], [-2.519, 3.78, 4.45], [-2.522, 6.295, 4.451], [-1.257, 6.299, 5.322], [-1.253, 1.26, 5.326], [-3.767, 3.786, 5.342], [-1.26, 3.776, 5.333], [1.244, 3.771, 5.342], [-3.751, 2.518, 6.194], [1.236, 5.036, 6.196], [-1.286, 5.037, 6.223], [-1.226, 2.521, 6.235], [1.262, 2.518, 6.268], [2.518, 5.048, 7.0], [-2.451, 2.512, 7.094], [-0.07, 5.056, 7.097], [-2.528, 5.051, 7.175], [0.021, 2.516, 7.182], [0.009, 1.171, 7.986], [-2.518, 6.401, 7.984], [0.001, 6.304, 8.001], [-2.494, 3.729, 8.062], [-0.015, 3.836, 8.066], [-3.785, 3.351, 8.784], [1.276, 4.211, 8.789], [-1.251, 0.889, 8.816], [-1.257, 6.679, 8.816], [-1.258, 3.785, 9.029], [-1.625, 5.47, 10.518], [-0.886, 2.097, 10.52], [-3.172, 3.125, 10.769], [0.666, 4.458, 10.772], [2.523, 5.05, 12.462], [1.266, 2.53, 12.466], [-1.253, 3.788, 12.626], [0.005, 6.306, 12.634], [0.632, 4.415, 14.451], [-3.143, 3.168, 14.45], [-0.588, 1.875, 14.425], [-1.92, 5.701, 14.425], [0.007, 6.307, 16.315], [1.265, 2.531, 16.316], [2.524, 5.049, 16.315], [-1.253, 3.79, 16.317], [0.635, 4.417, 18.179], [-3.144, 3.168, 18.179], [-0.587, 1.874, 18.207], [-1.919, 5.704, 18.206]]}, "structure_relaxed_in_r2scan": {"lattice_angstrom": [[2.518, 5.035, 0.0], [-5.035, 2.518, 0.0], [0.015, -1.253, 31.719]], "species": ["Rh", "Rh", "Rh", "Rh", "Nb", "Nb", "Rh", "Rh", "C", "C", "C", "C", "C", "C", "C", "C", "C", "C", "C", "C", "C", "C", "C", "C", "C", "C", "C", "C", "C", "C", "C", "C", "C", "C", "C", "C", "C", "C", "C", "C", "C", "C", "C", "C", "C", "C", "C", "C", "C", "C", "C", "C", "C", "C", "C", "C", "C", "C", "C", "C", "C", "C", "C", "C", "C", "C", "C", "C", "C", "C", "C", "C", "C", "C", "C", "C", "C", "C", "C", "C", "C", "C", "C", "C", "C", "C", "C", "C", "C", "C", "C", "C", "C", "C", "C", "C", "C", "C", "C", "C", "C", "C", "C", "C", "C", "C", "C", "C", "Rh", "Rh", "Nb", "Nb", "Rh", "Rh", "Rh", "Rh", "Nb", "Nb", "Rh", "Rh", "Rh", "Rh", "Rh", "Rh", "Nb", "Nb", "Rh", "Rh"], "cartesian_positions_angstrom": [[-2.531, 2.519, -11.717], [-1.274, 5.039, -11.697], [1.244, 3.78, -11.552], [-0.015, 1.261, -11.532], [0.64, 5.701, -9.895], [-3.188, 4.373, -9.901], [-0.837, 3.323, -9.624], [-1.707, 6.756, -9.623], [-1.265, 5.036, -8.142], [-1.273, 2.168, -7.94], [-3.774, 2.872, -7.939], [1.272, 5.426, -7.928], [-3.796, 4.645, -7.928], [-0.024, 5.081, -7.191], [-2.502, 4.989, -7.188], [-2.524, 2.516, -7.119], [-0.007, 2.428, -7.114], [-0.001, 0.093, -7.112], [-2.529, 6.306, -6.294], [0.007, 3.767, -6.294], [-0.06, 6.302, -6.217], [-2.463, 3.766, -6.218], [-0.003, 1.261, -6.136], [1.257, 3.778, -5.387], [-1.283, 6.293, -5.348], [-1.238, 3.775, -5.35], [-3.76, 3.778, -5.316], [-1.279, 1.258, -5.316], [1.249, 5.029, -4.455], [-3.768, 5.043, -4.456], [-1.259, 5.032, -4.452], [-1.259, 2.518, -4.444], [-3.777, 2.518, -4.444], [0.0, 5.036, -3.561], [-2.518, 2.518, -3.561], [-2.518, 5.036, -3.561], [0.0, 0.0, -3.561], [0.0, 2.518, -3.561], [0.0, 6.294, -2.67], [-2.518, 3.777, -2.67], [-2.518, 6.294, -2.67], [0.0, 1.259, -2.67], [0.0, 3.777, -2.67], [1.259, 3.777, -1.78], [-1.259, 1.259, -1.78], [-1.259, 3.777, -1.78], [-1.259, 6.294, -1.78], [-3.777, 3.777, -1.78], [1.259, 5.036, -0.89], [-1.259, 2.518, -0.89], [-1.259, 5.036, -0.89], [-3.777, 2.518, -0.89], [1.259, 2.518, -0.89], [-2.518, 5.036, 0.0], [0.0, 0.0, 0.0], [0.0, 2.518, 0.0], [0.0, 5.036, 0.0], [-2.518, 2.518, 0.0], [-2.518, 6.294, 0.89], [0.0, 1.259, 0.89], [0.0, 3.777, 0.89], [-2.518, 1.259, 0.89], [-2.518, 3.777, 0.89], [-1.259, 3.777, 1.78], [-1.259, 6.294, 1.78], [-3.777, 3.777, 1.78], [1.259, 3.777, 1.78], [-1.259, 1.259, 1.78], [-1.259, 5.036, 2.67], [-3.777, 2.518, 2.67], [1.259, 2.518, 2.67], [1.259, 5.036, 2.67], [-1.259, 2.518, 2.67], [0.0, 2.518, 3.561], [0.0, 5.036, 3.561], [-2.518, 2.518, 3.561], [-2.518, 5.036, 3.561], [0.0, 0.0, 3.561], [0.002, 1.258, 4.454], [-0.005, 6.292, 4.448], [-0.0, 3.776, 4.452], [-2.515, 3.78, 4.456], [-2.519, 6.294, 4.454], [-1.26, 6.294, 5.337], [-1.262, 1.264, 5.33], [-3.768, 3.784, 5.347], [-1.258, 3.778, 5.344], [1.25, 3.771, 5.348], [-3.75, 2.519, 6.205], [1.236, 5.04, 6.203], [-1.285, 5.036, 6.239], [-1.237, 2.519, 6.241], [1.261, 2.518, 6.276], [2.519, 5.04, 7.014], [-2.459, 2.51, 7.114], [-0.062, 5.05, 7.109], [-2.528, 5.045, 7.185], [0.011, 2.511, 7.182], [-0.006, 1.168, 7.996], [-2.517, 6.391, 7.996], [-0.001, 6.296, 8.014], [-2.497, 3.733, 8.083], [-0.022, 3.824, 8.077], [-3.796, 3.388, 8.814], [1.272, 4.17, 8.813], [-1.266, 0.912, 8.827], [-1.252, 6.652, 8.823], [-1.258, 3.777, 9.032], [-1.694, 5.497, 10.509], [-0.828, 2.07, 10.51], [-3.178, 3.12, 10.787], [0.66, 4.451, 10.784], [2.516, 5.043, 12.424], [1.259, 2.526, 12.44], [-1.256, 3.785, 12.583], [-0.001, 6.304, 12.606], [0.616, 4.421, 14.457], [-3.133, 3.15, 14.456], [-0.614, 1.891, 14.408], [-1.902, 5.681, 14.407], [0.0, 6.304, 16.304], [1.259, 2.526, 16.304], [2.518, 5.044, 16.303], [-1.259, 3.786, 16.305], [0.619, 4.422, 18.151], [-3.136, 3.149, 18.152], [-0.614, 1.89, 18.201], [-1.903, 5.681, 18.201]]}}, {"contact_face": "(100)", "contact_strains_percent": [-2.3, -2.3], "area_angstrom2": 57.1, "formula": "C189Nb16Rh40", "electron_barrier_eV": 4.0, "hole_barrier_eV": 1.29, "interface_energy_J_per_m2": 4.33, "k_mesh": [4, 4, 1], "largest_force_eV_per_angstrom": 0.293, "relaxation_settled": true, "thickest_mixed_layer_angstrom": 0.0, "contact_atoms": 56, "contact_atoms_over_3.6_angstrom_from_the_semiconductors": 37, "structure_from_the_learned_potential": {"lattice_angstrom": [[7.553, 0.0, 0.0], [0.0, 7.553, 0.0], [-0.583, 3.774, 33.11]], "species": ["Rh", "Rh", "Rh", "Rh", "Rh", "Rh", "Rh", "Rh", "Nb", "Nb", "Nb", "Nb", "Rh", "Rh", "Rh", "Rh", "C", "C", "C", "C", "C", "C", "C", "C", "C", "C", "C", "C", "C", "C", "C", "C", "C", "C", "C", "C", "C", "C", "C", "C", "C", "C", "C", "C", "C", "C", "C", "C", "C", "C", "C", "C", "C", "C", "C", "C", "C", "C", "C", "C", "C", "C", "C", "C", "C", "C", "C", "C", "C", "C", "C", "C", "C", "C", "C", "C", "C", "C", "C", "C", "C", "C", "C", "C", "C", "C", "C", "C", "C", "C", "C", "C", "C", "C", "C", "C", "C", "C", "C", "C", "C", "C", "C", "C", "C", "C", "C", "C", "C", "C", "C", "C", "C", "C", "C", "C", "C", "C", "C", "C", "C", "C", "C", "C", "C", "C", "C", "C", "C", "C", "C", "C", "C", "C", "C", "C", "C", "C", "C", "C", "C", "C", "C", "C", "C", "C", "C", "C", "C", "C", "C", "C", "C", "C", "C", "C", "C", "C", "C", "C", "C", "C", "C", "C", "C", "C", "C", "C", "C", "C", "C", "C", "C", "C", "C", "C", "C", "C", "C", "C", "C", "C", "C", "C", "C", "C", "C", "C", "C", "C", "C", "C", "C", "C", "C", "C", "C", "C", "C", "C", "C", "C", "C", "C", "C", "Nb", "Nb", "Rh", "Rh", "Rh", "Rh", "Nb", "Nb", "Rh", "Rh", "Rh", "Rh", "Rh", "Rh", "Rh", "Rh", "Nb", "Nb", "Nb", "Nb", "Rh", "Rh", "Rh", "Rh", "Rh", "Rh", "Rh", "Rh", "Rh", "Rh", "Rh", "Rh", "Nb", "Nb", "Nb", "Nb", "Rh", "Rh", "Rh", "Rh"], "cartesian_positions_angstrom": [[4.318, 6.296, -12.788], [4.35, 2.519, -12.746], [0.575, 6.295, -12.731], [6.245, 4.402, -12.737], [6.246, 0.633, -12.733], [0.598, 2.52, -12.66], [2.475, 4.409, -12.62], [2.475, 0.628, -12.618], [6.091, 6.294, -10.992], [2.612, 6.296, -10.834], [6.335, 2.521, -10.828], [2.391, 2.519, -10.765], [0.531, 4.411, -10.616], [4.434, 4.203, -10.617], [0.532, 0.633, -10.617], [4.439, 0.84, -10.615], [0.37, 6.296, -9.668], [6.308, 1.199, -9.048], [6.3, 3.834, -9.047], [6.522, 6.292, -8.912], [3.322, 3.799, -8.834], [3.328, 1.245, -8.833], [1.664, 3.811, -8.814], [3.299, 6.3, -8.811], [1.671, 1.232, -8.817], [1.507, 6.3, -8.678], [6.308, 2.516, -8.176], [6.32, 7.551, -8.112], [6.322, 5.034, -8.11], [3.665, 2.525, -8.025], [1.335, 2.521, -8.011], [3.656, 5.054, -8.008], [3.649, 7.545, -8.0], [1.355, 0.028, -7.906], [1.354, 5.021, -7.901], [5.005, 2.518, -7.231], [5.013, -0.016, -7.204], [0.02, 2.514, -7.202], [5.013, 5.04, -7.2], [0.019, 0.028, -7.14], [0.02, 5.006, -7.138], [2.514, 2.518, -7.02], [2.516, 0.007, -6.976], [2.526, 5.035, -6.978], [5.035, 3.772, -6.294], [5.027, 6.297, -6.273], [5.036, 1.255, -6.302], [0.0, 1.263, -6.259], [0.004, 6.293, -6.25], [-0.002, 3.764, -6.268], [2.52, 3.769, -6.159], [2.521, 1.267, -6.15], [2.519, 6.3, -6.141], [6.298, 6.295, -5.374], [6.292, 3.769, -5.379], [6.286, 1.261, -5.376], [3.796, 3.769, -5.329], [3.786, 6.293, -5.316], [3.8, 1.266, -5.331], [1.243, 3.768, -5.318], [1.245, 6.291, -5.308], [1.245, 1.26, -5.313], [6.289, 2.519, -4.474], [6.292, 7.553, -4.473], [6.293, 5.029, -4.476], [3.795, 7.558, -4.444], [3.795, 2.518, -4.452], [1.248, 5.03, -4.44], [1.243, 7.552, -4.437], [3.788, 5.033, -4.442], [1.245, 2.512, -4.438], [0.0, 0.0, -3.561], [0.0, 2.518, -3.561], [0.0, 5.036, -3.561], [2.518, 0.0, -3.561], [2.518, 2.518, -3.561], [2.518, 5.036, -3.561], [5.036, 0.0, -3.561], [5.036, 2.518, -3.561], [5.036, 5.036, -3.561], [0.0, 1.259, -2.67], [0.0, 3.777, -2.67], [0.0, 6.294, -2.67], [2.518, 1.259, -2.67], [2.518, 3.777, -2.67], [2.518, 6.294, -2.67], [5.036, 1.259, -2.67], [5.036, 3.777, -2.67], [5.036, 6.294, -2.67], [1.259, 6.294, -1.78], [1.259, 1.259, -1.78], [1.259, 3.777, -1.78], [3.777, 6.294, -1.78], [3.777, 1.259, -1.78], [3.777, 3.777, -1.78], [6.294, 6.294, -1.78], [6.294, 1.259, -1.78], [6.294, 3.777, -1.78], [1.259, 7.553, -0.89], [1.259, 2.518, -0.89], [1.259, 5.036, -0.89], [3.777, 7.553, -0.89], [3.777, 2.518, -0.89], [3.777, 5.036, -0.89], [6.294, 7.553, -0.89], [6.294, 2.518, -0.89], [6.294, 5.036, -0.89], [2.518, 5.036, 0.0], [2.518, 0.0, 0.0], [2.518, 2.518, 0.0], [5.036, 5.036, 0.0], [5.036, 0.0, 0.0], [5.036, 2.518, 0.0], [7.553, 5.036, 0.0], [7.553, 0.0, 0.0], [7.553, 2.518, 0.0], [2.518, 6.294, 0.89], [2.518, 1.259, 0.89], [2.518, 3.777, 0.89], [5.036, 6.294, 0.89], [5.036, 1.259, 0.89], [5.036, 3.777, 0.89], [7.553, 6.294, 0.89], [7.553, 1.259, 0.89], [7.553, 3.777, 0.89], [3.777, 3.777, 1.78], [3.777, 6.294, 1.78], [3.777, 1.259, 1.78], [6.294, 3.777, 1.78], [6.294, 6.294, 1.78], [6.294, 1.259, 1.78], [1.259, 3.777, 1.78], [1.259, 6.294, 1.78], [1.259, 1.259, 1.78], [3.777, 5.036, 2.67], [3.777, 7.553, 2.67], [3.777, 2.518, 2.67], [6.294, 5.036, 2.67], [6.294, 7.553, 2.67], [6.294, 2.518, 2.67], [1.259, 5.036, 2.67], [1.259, 7.553, 2.67], [1.259, 2.518, 2.67], [5.036, 2.518, 3.561], [5.036, 5.036, 3.561], [5.036, 0.0, 3.561], [7.553, 2.518, 3.561], [7.553, 5.036, 3.561], [7.553, 0.0, 3.561], [2.518, 2.518, 3.561], [2.518, 5.036, 3.561], [2.518, 0.0, 3.561], [5.032, 1.246, 4.438], [2.517, 1.246, 4.438], [5.028, 3.789, 4.434], [2.512, 3.79, 4.432], [0.002, 1.241, 4.442], [-0.0, 3.797, 4.435], [5.03, 6.293, 4.474], [2.511, 6.293, 4.468], [-0.002, 6.291, 4.47], [6.287, 3.799, 5.306], [6.289, 1.239, 5.314], [1.263, 1.244, 5.319], [3.769, 3.79, 5.316], [1.259, 3.794, 5.313], [3.775, 1.241, 5.323], [6.29, 6.285, 5.372], [1.255, 6.296, 5.375], [3.771, 6.296, 5.374], [6.286, 2.521, 6.126], [1.262, 2.52, 6.134], [3.771, 2.515, 6.147], [6.28, 7.546, 6.259], [1.264, 5.033, 6.264], [6.278, 5.033, 6.272], [3.78, 0.007, 6.266], [1.26, 0.001, 6.268], [3.772, 5.028, 6.265], [7.548, 2.515, 6.95], [5.039, 2.514, 6.99], [2.508, 2.513, 6.996], [-0.002, 5.016, 7.164], [7.544, 0.018, 7.168], [2.522, 0.012, 7.194], [5.032, 0.013, 7.198], [2.515, 5.028, 7.199], [5.024, 5.018, 7.205], [-0.003, 3.671, 7.924], [7.55, 1.364, 7.928], [5.039, 1.352, 7.979], [2.516, 1.349, 7.983], [2.508, 3.683, 7.978], [5.037, 3.675, 7.984], [7.558, 6.291, 8.016], [4.997, 6.296, 8.114], [2.548, 6.298, 8.117], [1.224, 1.678, 8.76], [6.326, 1.683, 8.763], [6.33, 3.353, 8.763], [1.22, 3.352, 8.759], [3.77, 3.35, 8.806], [3.779, 1.7, 8.805], [3.771, 6.295, 9.01], [0.001, 6.296, 9.421], [5.627, 6.295, 10.311], [1.922, 6.293, 10.317], [-0.002, 0.662, 10.45], [-0.004, 4.376, 10.45], [3.774, 0.54, 10.551], [3.776, 4.495, 10.556], [1.987, 2.517, 10.696], [5.569, 2.516, 10.703], [-0.001, 2.518, 12.403], [5.68, 0.59, 12.448], [1.872, 0.592, 12.448], [1.873, 4.442, 12.45], [5.68, 4.443, 12.451], [-0.001, 6.294, 12.469], [3.775, 2.518, 12.52], [3.777, 6.295, 12.528], [1.888, 6.295, 14.467], [1.875, 2.518, 14.467], [5.661, 6.295, 14.474], [5.676, 2.519, 14.462], [3.776, 0.64, 14.458], [3.776, 4.396, 14.458], [-0.001, 0.633, 14.433], [-0.001, 4.403, 14.434], [1.886, 0.628, 16.429], [1.886, 4.406, 16.43], [5.667, 0.629, 16.434], [5.667, 4.405, 16.435], [3.774, 6.294, 16.44], [3.774, 2.517, 16.44], [0.001, 6.294, 16.44], [-0.001, 2.518, 16.429], [1.901, 6.295, 18.378], [1.859, 2.518, 18.373], [5.651, 6.294, 18.364], [5.696, 2.519, 18.392], [3.761, 0.628, 18.422], [3.761, 4.406, 18.424], [0.016, 0.611, 18.435], [0.016, 4.424, 18.436]]}, "structure_relaxed_in_r2scan": {"lattice_angstrom": [[7.553, 0.0, 0.0], [0.0, 7.553, 0.0], [-0.548, 3.771, 33.124]], "species": ["Rh", "Rh", "Rh", "Rh", "Rh", "Rh", "Rh", "Rh", "Nb", "Nb", "Nb", "Nb", "Rh", "Rh", "Rh", "Rh", "C", "C", "C", "C", "C", "C", "C", "C", "C", "C", "C", "C", "C", "C", "C", "C", "C", "C", "C", "C", "C", "C", "C", "C", "C", "C", "C", "C", "C", "C", "C", "C", "C", "C", "C", "C", "C", "C", "C", "C", "C", "C", "C", "C", "C", "C", "C", "C", "C", "C", "C", "C", "C", "C", "C", "C", "C", "C", "C", "C", "C", "C", "C", "C", "C", "C", "C", "C", "C", "C", "C", "C", "C", "C", "C", "C", "C", "C", "C", "C", "C", "C", "C", "C", "C", "C", "C", "C", "C", "C", "C", "C", "C", "C", "C", "C", "C", "C", "C", "C", "C", "C", "C", "C", "C", "C", "C", "C", "C", "C", "C", "C", "C", "C", "C", "C", "C", "C", "C", "C", "C", "C", "C", "C", "C", "C", "C", "C", "C", "C", "C", "C", "C", "C", "C", "C", "C", "C", "C", "C", "C", "C", "C", "C", "C", "C", "C", "C", "C", "C", "C", "C", "C", "C", "C", "C", "C", "C", "C", "C", "C", "C", "C", "C", "C", "C", "C", "C", "C", "C", "C", "C", "C", "C", "C", "C", "C", "C", "C", "C", "C", "C", "C", "C", "C", "C", "C", "C", "C", "Nb", "Nb", "Rh", "Rh", "Rh", "Rh", "Nb", "Nb", "Rh", "Rh", "Rh", "Rh", "Rh", "Rh", "Rh", "Rh", "Nb", "Nb", "Nb", "Nb", "Rh", "Rh", "Rh", "Rh", "Rh", "Rh", "Rh", "Rh", "Rh", "Rh", "Rh", "Rh", "Nb", "Nb", "Nb", "Nb", "Rh", "Rh", "Rh", "Rh"], "cartesian_positions_angstrom": [[4.278, 6.3, -12.759], [4.318, 2.524, -12.697], [0.545, 6.3, -12.733], [6.216, 4.403, -12.721], [6.216, 0.645, -12.721], [0.579, 2.524, -12.649], [2.446, 4.427, -12.583], [2.446, 0.62, -12.584], [6.064, 6.3, -10.968], [2.522, 6.3, -10.774], [6.264, 2.524, -10.826], [2.414, 2.524, -10.769], [0.5, 4.378, -10.615], [4.43, 4.234, -10.574], [0.5, 0.669, -10.616], [4.43, 0.813, -10.574], [0.296, 6.3, -9.66], [6.283, 1.201, -9.045], [6.283, 3.848, -9.046], [6.447, 6.301, -8.885], [3.333, 3.796, -8.821], [3.333, 1.253, -8.822], [1.658, 3.812, -8.818], [3.491, 6.298, -8.846], [1.658, 1.235, -8.818], [1.388, 6.298, -8.695], [6.286, 2.525, -8.189], [6.315, 7.568, -8.094], [6.311, 5.034, -8.093], [3.67, 2.525, -8.016], [1.331, 2.524, -8.015], [3.681, 5.054, -8.003], [3.682, 7.546, -8.008], [1.34, 0.016, -7.919], [1.34, 5.029, -7.918], [5.004, 2.518, -7.222], [5.016, -0.001, -7.19], [0.012, 2.519, -7.209], [5.016, 5.042, -7.185], [0.013, 0.034, -7.132], [0.011, 5.007, -7.134], [2.509, 2.522, -7.028], [2.522, -0.011, -6.996], [2.519, 5.052, -6.993], [5.03, 3.776, -6.294], [5.031, 6.3, -6.271], [5.031, 1.261, -6.293], [-0.003, 1.276, -6.262], [-0.001, 6.298, -6.253], [-0.003, 3.764, -6.263], [2.517, 3.778, -6.164], [2.52, 1.264, -6.167], [2.521, 6.299, -6.144], [6.292, 6.297, -5.367], [6.288, 3.768, -5.376], [6.289, 1.272, -5.378], [3.79, 3.773, -5.335], [3.792, 6.298, -5.317], [3.792, 1.266, -5.336], [1.243, 3.769, -5.322], [1.242, 6.294, -5.316], [1.245, 1.264, -5.324], [6.288, 2.519, -4.467], [6.293, 7.56, -4.471], [6.292, 5.035, -4.471], [3.792, 7.562, -4.444], [3.791, 2.52, -4.445], [1.245, 5.035, -4.44], [1.245, 7.553, -4.44], [3.792, 5.033, -4.445], [1.252, 2.516, -4.44], [0.0, 0.0, -3.561], [0.0, 2.518, -3.561], [0.0, 5.036, -3.561], [2.518, 0.0, -3.561], [2.518, 2.518, -3.561], [2.518, 5.036, -3.561], [5.036, 0.0, -3.561], [5.036, 2.518, -3.561], [5.036, 5.036, -3.561], [0.0, 1.259, -2.67], [0.0, 3.777, -2.67], [0.0, 6.294, -2.67], [2.518, 1.259, -2.67], [2.518, 3.777, -2.67], [2.518, 6.294, -2.67], [5.036, 1.259, -2.67], [5.036, 3.777, -2.67], [5.036, 6.294, -2.67], [1.259, 6.294, -1.78], [1.259, 1.259, -1.78], [1.259, 3.777, -1.78], [3.777, 6.294, -1.78], [3.777, 1.259, -1.78], [3.777, 3.777, -1.78], [6.294, 6.294, -1.78], [6.294, 1.259, -1.78], [6.294, 3.777, -1.78], [1.259, 7.553, -0.89], [1.259, 2.518, -0.89], [1.259, 5.036, -0.89], [3.777, 7.553, -0.89], [3.777, 2.518, -0.89], [3.777, 5.036, -0.89], [6.294, 7.553, -0.89], [6.294, 2.518, -0.89], [6.294, 5.036, -0.89], [2.518, 5.036, 0.0], [2.518, 0.0, 0.0], [2.518, 2.518, 0.0], [5.036, 5.036, 0.0], [5.036, 0.0, 0.0], [5.036, 2.518, 0.0], [7.553, 5.036, 0.0], [7.553, 0.0, 0.0], [7.553, 2.518, 0.0], [2.518, 6.294, 0.89], [2.518, 1.259, 0.89], [2.518, 3.777, 0.89], [5.036, 6.294, 0.89], [5.036, 1.259, 0.89], [5.036, 3.777, 0.89], [7.553, 6.294, 0.89], [7.553, 1.259, 0.89], [7.553, 3.777, 0.89], [3.777, 3.777, 1.78], [3.777, 6.294, 1.78], [3.777, 1.259, 1.78], [6.294, 3.777, 1.78], [6.294, 6.294, 1.78], [6.294, 1.259, 1.78], [1.259, 3.777, 1.78], [1.259, 6.294, 1.78], [1.259, 1.259, 1.78], [3.777, 5.036, 2.67], [3.777, 7.553, 2.67], [3.777, 2.518, 2.67], [6.294, 5.036, 2.67], [6.294, 7.553, 2.67], [6.294, 2.518, 2.67], [1.259, 5.036, 2.67], [1.259, 7.553, 2.67], [1.259, 2.518, 2.67], [5.036, 2.518, 3.561], [5.036, 5.036, 3.561], [5.036, 0.0, 3.561], [7.553, 2.518, 3.561], [7.553, 5.036, 3.561], [7.553, 0.0, 3.561], [2.518, 2.518, 3.561], [2.518, 5.036, 3.561], [2.518, 0.0, 3.561], [5.033, 1.244, 4.439], [2.521, 1.244, 4.44], [5.034, 3.791, 4.44], [2.521, 3.791, 4.441], [0.001, 1.242, 4.44], [-0.003, 3.793, 4.441], [5.032, 6.294, 4.469], [2.525, 6.294, 4.472], [-0.003, 6.295, 4.47], [6.288, 3.793, 5.322], [6.29, 1.238, 5.317], [1.264, 1.243, 5.32], [3.778, 3.792, 5.33], [1.262, 3.798, 5.319], [3.778, 1.246, 5.33], [6.288, 6.293, 5.377], [1.263, 6.293, 5.373], [3.78, 6.292, 5.385], [6.293, 2.514, 6.138], [1.263, 2.521, 6.14], [3.778, 2.519, 6.166], [6.282, 7.552, 6.272], [1.274, 5.038, 6.273], [6.289, 5.035, 6.273], [3.773, 0.008, 6.276], [1.264, -0.001, 6.269], [3.78, 5.027, 6.28], [7.553, 2.518, 6.956], [5.05, 2.52, 7.006], [2.508, 2.522, 7.007], [0.005, 5.022, 7.186], [7.55, 0.015, 7.185], [2.514, 0.018, 7.203], [5.03, 0.011, 7.205], [2.523, 5.023, 7.205], [5.039, 5.013, 7.204], [0.003, 3.669, 7.944], [7.553, 1.367, 7.944], [5.04, 1.348, 7.988], [2.514, 1.352, 7.99], [2.512, 3.69, 7.992], [5.041, 3.684, 7.996], [7.554, 6.295, 8.038], [4.99, 6.288, 8.106], [2.564, 6.297, 8.107], [1.229, 1.648, 8.786], [6.324, 1.643, 8.786], [6.328, 3.39, 8.787], [1.23, 3.388, 8.788], [3.774, 3.335, 8.811], [3.779, 1.698, 8.811], [3.777, 6.294, 9.019], [0.001, 6.294, 9.44], [5.605, 6.294, 10.329], [1.949, 6.295, 10.332], [-0.0, 0.658, 10.468], [0.0, 4.378, 10.469], [3.778, 0.571, 10.578], [3.777, 4.464, 10.578], [1.947, 2.518, 10.721], [5.605, 2.518, 10.72], [0.0, 2.518, 12.424], [5.687, 0.598, 12.498], [1.866, 0.6, 12.496], [1.866, 4.436, 12.496], [5.687, 4.437, 12.498], [-0.003, 6.294, 12.498], [3.776, 2.518, 12.505], [3.779, 6.294, 12.543], [1.891, 6.294, 14.491], [1.883, 2.518, 14.516], [5.663, 6.294, 14.508], [5.672, 2.518, 14.511], [3.78, 0.647, 14.484], [3.78, 4.388, 14.484], [-0.002, 0.634, 14.473], [-0.002, 4.402, 14.473], [1.888, 0.624, 16.452], [1.888, 4.411, 16.452], [5.666, 0.634, 16.471], [5.666, 4.401, 16.471], [3.774, 6.294, 16.465], [3.774, 2.518, 16.468], [0.003, 6.294, 16.482], [-0.0, 2.518, 16.465], [1.903, 6.294, 18.39], [1.869, 2.518, 18.382], [5.654, 6.294, 18.363], [5.682, 2.518, 18.446], [3.751, 0.628, 18.452], [3.752, 4.408, 18.452], [0.026, 0.614, 18.468], [0.026, 4.422, 18.468]]}}], "notes_on_the_results": {"notes": ["the search could add or remove atoms at the chemical potentials given, as if from a reservoir, and the interface energy includes what that gained; had the two crystals been their only source, with pure elements left over, the same cells would give 4.70 J/m², or less if those elements reacted in turn"]}, "run_times": ["structure search with the learned potential PET-MAD, 2 runs (128 to 245 atoms): 1,217 to 2,127 s each on 16 vCPUs (AMD EPYC).", "r²SCAN relaxation in our DFT code, 2 runs (128 to 245 atoms): 115 to 805 s each on 16 vCPUs (AMD EPYC, Intel Xeon).", "r²SCAN single point in our DFT code (128 atoms): 396 s on 16 vCPUs (AMD EPYC).", "r²SCAN single point in our DFT code (245 atoms): 261 s on 16 vCPUs (AMD EPYC)."]}